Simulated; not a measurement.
{"formula": "CrTe2", "space_group": "P-3m1", "property": "sound speeds, the Debye temperature, and rough estimates of the thermal conductivity", "method": {"name": "Christoffel's equation for sound, starting from the crystal as relaxed in vdW-DF-cx", "program": "VASP 6.6.1", "run_in": "vdW-DF-cx", "by_quantity": ["Debye temperature, longitudinal speed of sound, transverse speed of sound: vdW-DF-cx, from the elastic constants"], "in_general": "The elastic constants, from strained cells in the ground state's own method, give the speeds and the Debye temperature. Cahill's model gives the conductivity of a glass, and Slack's formula a rough one for the crystal, with no scattering calculated and the anharmonicity guessed from Poisson's ratio. In our test on 51 measured crystals, with r²SCAN's elastic constants, Slack's was typically off by a factor of 2.6, either way. The ground state's own program gives the stresses. Our own scripts fit the elastic constants to them, and apply the published formulas.", "caveats": ["The ground state's runs didn't search the filling of the open d or f shell, so a state of lower energy, perhaps with a gap, may have been missed."]}, "values": {"longitudinal_sound_speed_of_a_polycrystal_in_km/s": 3.26, "shear_sound_speed_of_a_polycrystal_in_km/s": 1.77, "Debye_mean_of_the_sound_speeds_in_km/s": 1.94, "highest_sound_speed_in_any_direction_in_km/s": 3.67, "lowest_sound_speed_in_any_direction_in_km/s": 1.43, "acoustic_impedance_of_a_polycrystal_in_MRayl": 22.5, "Debye_temperature_from_the_elastic_constants_in_K": 199, "least_lattice_thermal_conductivity_at_300_K_by_Cahill's_model_in_W/(m_K)": 0.43, "lattice_thermal_conductivity_at_300_K_by_Slack's_formula_in_W/(m_K)": null}, "structure": {"cell": {"a": 3.77, "c": 6.016}, "sites": [["Cr", "1a", 0, 0, 0], ["Te", "2d", "1/3", "2/3", 0.2581]], "relaxed_in": "vdW-DF-cx", "starting_structure": "a calculated one from the Materials Project"}, "notes_on_the_results": {"notes": ["Sound, from the elastic constants by VASP's vdW-DF-cx: in a polycrystal 3.26 km/s lengthwise and 1.77 in shear, from a bulk modulus of 44.3 GPa, a shear modulus of 21.7 GPa and a density of 6.89 g/cm³. Its acoustic impedance is 22.5 MRayl.", "The three waves' speeds in km/s are 3.53, 2.25 and 1.43 along a; 2.94, 1.70 and 1.70 along c. Over all directions they range from 1.43 to 3.67.", "Debye temperature: 199 K, from a mean speed of 1.94 km/s, which is over the single crystal's directions and weights the slowest waves most.", "Cahill's model gives 0.43 W/(m K) at 300 K for the conductivity that its lattice would have as a glass, which is roughly the least that it could have.", "In vdW-DF-cx it is a metal, whose electrons carry and scatter heat, so Slack's estimate is left out."]}, "run_times": {"this_calculation": ["The learned potential PET-OMat, finite-difference Hessian to precondition DFT's relaxation, 5 runs (3 atoms): 7 to 11 s each on 4 vCPUs (AMD EPYC), summing to 45 s.", "VASP, vdW-DF-cx relaxation in a fixed cell for the elastic constants, 5 runs (3 atoms, 4,800 k-points, spin-polarised): from 3.8 min (1 step) to 30 min (3 steps) on 16 vCPUs (AMD EPYC), summing to 99 min.", "Together these used 27 vCPU-hours."]}}